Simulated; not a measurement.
{"formula": "YScRh2Ga4", "space_group": "Amm2", "property": "orbital make-up of the electronic states", "method": {"name": "r²SCAN, with Löwdin's projections of the states", "program": "our DFT code", "known_error": "In our tests on 61 crystals, our DFT code and VASP agreed within 0.05 eV on a centre and 1 point on a share nine times in ten, but another choice of orbitals often changes a share by 10 to 60% of itself, and typically moves a centre by 0.1 eV, or by 0.3 for an early metal's d and 0.7 for a metal's p."}, "notes": ["Our DFT code projects the states on free atoms' orbitals, made orthogonal by Löwdin's method, and our own script averages over energy, so counts and shares are approximate.", "A shell's centre is the mean energy of the middle 80% of its filled states, over all its element's atoms, and its marks are the means around their 10% and 90% points. Its count includes its share of the bonds, so a formally empty shell has one too.", "Energies are from the Fermi level, and states are counted down to −12 eV, or −17 for Y 4d, Sc 3d, Ga 4s and Ga 4p. A shell may have gaps between its marks, so its centre is a mean and needn't be a level. Weight in a distant band can pull a mark far out, and the centre too.", "Densities of states are of both spins, and are converged to about 5%, except beside narrow peaks and in dips. Those at the Fermi level are averaged over about 0.1 eV, so beside a steep edge they take in its tail.", "The rest of the states lies in shells that aren't named, such as most elements' outer s, or in no orbital, as between the atoms. Most metals' empty p shells aren't projected on, so their neighbours' counts and shares take in part of that weight.", "The d shells of Y and Sc are wide enough to take in part of the neighbours' states, so their weight in the filled states and at the Fermi level can be too high."], "values": {"filled_shells": {"Y 4d": {"electrons_per_atom": 2.1, "centre_eV": -2.7, "lower_mark_eV": -6.9, "upper_mark_eV": -0.3}, "Sc 3d": {"electrons_per_atom": 1.7, "centre_eV": -1.94, "lower_mark_eV": -5.7, "upper_mark_eV": -0.2}, "Rh 4d": {"electrons_per_atom": 8.4, "centre_eV": -2.57, "lower_mark_eV": -4.3, "upper_mark_eV": -1.1}, "Ga 4s": {"electrons_per_atom": 1.1, "centre_eV": -6.82, "lower_mark_eV": -9.0, "upper_mark_eV": -2.6}, "Ga 4p": {"electrons_per_atom": 2.2, "centre_eV": -3.03, "lower_mark_eV": -7.1, "upper_mark_eV": -0.5}}, "states_at_the_fermi_level_per_eV_per_atom": 0.6, "mean_states_per_eV_per_atom_in_ranges_from_the_fermi_level": {"−1.5 to 0 eV": 0.61, "−0.3 to 0 eV": 0.63, "0 to 0.3 eV": 0.57, "0 to 1.5 eV": 0.35}, "shares_at_the_fermi_level_percent": {"Ga 4p": 35, "Rh 4d": 21, "Sc 3d": 19, "Y 4d": 16, "Ga 4s": 4, "the rest": 6}, "states_at_the_fermi_level_per_eV_per_atom_of_its_element": {"Y 4d": 0.75, "Sc 3d": 0.9, "Rh 4d": 0.5, "Ga 4s": 0.043, "Ga 4p": 0.42}}, "structure": {"cell": {"a": 6.597, "b": 4.271, "c": 9.811}, "sites": [["Y", "2a", 0, 0, 0], ["Sc", "2b", 0.5, 0, 0.1629], ["Rh", "2a", 0, 0, 0.2837], ["Rh", "2b", 0.5, 0, 0.8786], ["Ga", "4c", 0.2017, 0, 0.713], ["Ga", "4c", 0.3079, 0, 0.4451]], "relaxed_in": "r²SCAN", "starting_structure": "a calculated one from the Open Quantum Materials Database"}, "ground_state": {"method": "r²SCAN", "program": "our DFT code", "energy_above_hull_meV_per_atom": 45, "magnetic_order": "none"}, "notes_on_the_results": {"notes": ["Within 1.5 eV of the Fermi level the density of states, per eV and atom and averaged over about 0.1 eV, is highest (0.72) at −0.75 eV. Within 1.5 eV of the Fermi level it is lowest (0.15) at +1.10 eV."]}, "run_times": {"this_property": ["Our DFT code, r²SCAN single point with density of states (8 atoms, 486 k-points, 2,890-point k-mesh for the density of states): 47 s on 16 vCPUs (AMD EPYC)."]}}